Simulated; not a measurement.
{"film": "amorphous TiO₂", "guest": "Cr", "charge": "+3", "method": "Plane-wave PAW DFT in our DFT code, at Γ, in fixed periodic cells with one added atom of the guest. Many starts were proposed by a learned potential, and r²SCAN found every structure here, with a cutoff of 330 eV, coarse grids and a held total spin. Energies are single points at those structures, with a free spin and the program's search for lower electronic states, in r²SCAN, r²SCAN+rVV10 and PBEsol at 570 eV, and in HSE06 and DD-PBE0 at 510 eV. (The cutoffs are smooth, and the program's warnings quote their upper ends, 10% higher.) Another method may prefer another site, spin or path than r²SCAN's. DD-PBE0 is PBE0 with 1/ε∞ of exact exchange, here 0.18. A full shell with a wide gap was tested for a magnetic state only in r²SCAN. There is no spin–orbit coupling, and no thermal or zero-point term. A cell's highest filled and lowest empty Kohn–Sham levels are given where they lie at the guest, shifted for its images, which can put them outside the gap.", "cells": "The film is modelled by 6 periodic cells, with no surface, which were chosen from 8 for a low energy and a wide gap. First the learned potential PET-MAD-S 1.6 quenched them from the melt at a median rate of about 50 K/ps, with springs to keep hot anions from pairing. r²SCAN, in an earlier build of our DFT code, then aged each by keeping whichever of over 100 local disturbances lowered it, and r²SCAN+rVV10 relaxed it to zero stress. This record uses 3 of them.", "check_against_measurements": "This film and charge haven't been checked. In the method's main check, which it missed, singly charged ions' barriers in SiO₂ and As₂Se₃ were about a quarter too low. Six looser comparisons were from 56% too low to 31% too high, and four disputed or doubtful measurements were missed by factors of 2 to 9.", "known_errors": "Cells' barriers scatter by a median 21% of their mean. A missed chain leaves a barrier too high, and a missed site too low. Searched twice as hard from another seed, 11 barriers under 2.8 eV moved by a mean of 7% (37% at worst). Higher ones are usually too high: 11 moved by a mean of 12% (39% at worst), mostly downwards. The RPA, at r²SCAN's structures, differed from 113 full shells' barriers by a mean of 4%, and VASP's r²SCAN from 14 barriers by 1%. In cells four times as large, 9 barriers at charge +1 moved by a mean of 1.4%, and 3 other saddles weren't found again. Real films have rarer and deeper traps, and other defects, than a few small cells do.", "film_alone": {"atoms_in_a_cell": {"O": 72, "Ti": 36}, "density_g_per_cm3": 3.83, "r²SCAN_permittivity_at_Γ_as_a_median_of_three_cells": {"static": 33.0, "optical": 5.44}, "gap_at_Γ_eV": {"r²SCAN": 3.01, "r²SCAN+rVV10": 3.01, "PBEsol": 2.63, "HSE06": 4.2, "DD-PBE0": 4.3}}, "definitions": "A cell's barrier is the highest top on the lowest chain of hops found that takes the guest from its lowest site to a site at least 10 Å away, and counts from the lowest site. The search, in r²SCAN, pulled the guest from the low sites in many directions, ran elastic bands between some of them, converged the saddles that mattered, and relaxed to both sides of each. The other methods were run only at the first site and r²SCAN's one or two highest tops, so they can miss their own highest. It's that atom's own barrier, with no field and no other defect. The charge is the whole cell's, and the barrier has no correction for its images. The film's strain energy is that of its atoms as they stand, with the guest taken away, over the untouched film. Its lasting change compares the last site with the first, each emptied and relaxed. Two of the film's atoms count as bonded up to 0.33 Å over their covalent radii's sum, unless both are Si, Ge, B or P and they share two or more N, O or C neighbours. A bond is listed as broken or made only if their distance also changes by over 0.5 Å, and a metal's contacts with metals, Si or Ge aren't listed.", "this_charge's_mean_energy_over_the_stablest_at_mid-gap_eV": {"r²SCAN": 0.0, "HSE06": 0.0}, "mean_barrier_eV": {"r²SCAN": 2.87, "r²SCAN+rVV10": 2.88, "PBEsol": 2.58, "HSE06": 2.8, "DD-PBE0": 2.75}, "methods_spread_percent_of_r²SCAN's": 10, "methods_agree_on_the_cells'_order": false, "rates": {"about": "log₁₀ of the rate a second of such a move, from each method's mean barrier, with an assumed prefactor of 10¹³ a second, no field, and the film and the charge unchanged. An error of 0.2 eV is 1.5 powers of ten at 400 °C.", "100 °C": {"r²SCAN": -25.8, "r²SCAN+rVV10": -25.9, "PBEsol": -21.8, "HSE06": -24.8, "DD-PBE0": -24.1, "r²SCAN's_slowest_and_fastest_cells": [-30.9, -21.8]}, "400 °C": {"r²SCAN": -8.5, "r²SCAN+rVV10": -8.6, "PBEsol": -6.3, "HSE06": -8.0, "DD-PBE0": -7.6, "r²SCAN's_slowest_and_fastest_cells": [-11.4, -6.3]}}, "by_cell": {"cell 1": {"search": "4 paths that a learned potential proposed, 189 pulls and 8 bands met 143 sites and 17 converged saddles, in 7,703 force calls, of which the last 3,712 gained little or nothing.", "barrier_eV": {"r²SCAN": 2.77, "r²SCAN+rVV10": 2.83, "PBEsol": 2.41, "HSE06": 2.54, "DD-PBE0": 2.54, "r²SCAN in VASP 6.6.1": 2.76}, "r²SCAN": {"lowest_site": {"film's_bonds_changed": {"broken": {"Ti–O": 4}, "made": {"Ti–O": 3}}, "neighbours_Å": "O 1.92, O 1.95, O 1.97, O 1.98, O 2.00, O 2.15", "guest's_Bader_charge_e": 1.87, "cell's_moment_μB": 3.0, "guest's_Hirshfeld_moment_μB": 2.63, "highest_filled_level": {"over_the_film's_valence_edge_eV": 0.65, "share_on_the_guest": 0.63}, "film's_strain_energy_eV": 4.09, "atoms_within_3.6_Å_of_the_guest_xyz": "O 1.50 0.84 -0.85; O 0.09 1.46 1.29; O -1.57 -0.59 1.03; O -0.41 -1.65 -1.01; O 1.52 -1.14 0.63; O -0.99 1.42 -1.26; Ti -1.18 2.66 0.41; Ti -1.82 -2.34 0.30; Ti 0.79 -1.60 -2.39; Ti 0.80 2.09 -2.00; O 0.38 0.11 -3.04; Ti 3.17 -0.02 -0.24; Ti 1.16 -2.13 2.08; Ti 1.43 1.44 2.59; O -2.82 1.65 0.69; O 1.10 -0.58 3.12; O -0.50 -2.86 1.69; O 2.49 -1.43 -1.86; O 0.37 3.36 -0.66; O 2.98 0.66 1.70; Ti -2.87 0.22 2.12"}, "highest_top": {"distance_from_the_lowest_site_Å": 2.8, "film's_bonds_changed_since_then": {"broken": {"Ti–O": 6}, "made": {"Ti–O": 5}}, "neighbours_Å": "O 1.83, O 1.88, O 1.91, O 1.92, O 1.92", "guest's_Bader_charge_e": 1.76, "cell's_moment_μB": 3.0, "guest's_Hirshfeld_moment_μB": 2.46, "highest_filled_level": {"over_the_film's_valence_edge_eV": 0.79, "share_on_the_guest": 0.61}, "film's_strain_energy_eV": 5.4, "atoms_within_3.6_Å_of_the_guest_xyz": "O 1.07 -0.61 1.35; O -0.27 -0.72 -1.72; O -1.39 -1.03 0.81; O -1.28 1.24 -0.70; O 1.44 1.05 -0.72; Ti 0.08 1.39 -2.11; Ti -2.24 -0.69 -0.98; Ti 2.53 0.43 0.72; Ti -0.40 -1.05 2.56; O 2.22 -1.71 -1.65; O 0.31 3.19 0.55; O 0.45 -3.33 -0.35; O -0.40 0.61 3.32; Ti 0.92 -1.38 -3.12"}, "hops": [{"top_eV": 1.78, "neighbours_at_the_top_Å": "O 1.89, O 1.89, O 1.97, O 2.00, O 2.04, O 2.31", "next_site_eV": 1.19, "neighbours_there_Å": "O 1.95, O 1.95, O 1.96, O 1.98, O 2.11, O 2.13", "guest_moves_Å": 2.2, "film's_largest_move_Å": 1.2, "lesser_sites_passed": 1}, {"top_eV": 2.77, "neighbours_at_the_top_Å": "O 1.83, O 1.88, O 1.91, O 1.92, O 1.92", "next_site_eV": 0.72, "neighbours_there_Å": "O 1.93, O 1.93, O 1.95, O 1.96, O 1.99, O 1.99", "guest_moves_Å": 3.3, "film's_largest_move_Å": 1.2, "lesser_sites_passed": 2}, {"top_eV": 1.88, "top_is": "the highest point of a pull or a band, as no saddle converged", "neighbours_at_the_top_Å": "O 1.86, O 1.88, O 1.94, O 1.97, O 2.23", "next_site_eV": 1.23, "neighbours_there_Å": "O 1.89, O 1.89, O 1.91, O 1.92, O 1.96, O 2.55", "guest_moves_Å": 0.7, "film's_largest_move_Å": 1.3, "lesser_sites_passed": 2}, {"top_eV": 2.63, "neighbours_at_the_top_Å": "O 1.81, O 1.85, O 1.89, O 1.91, O 2.43, Ti 2.58", "next_site_eV": 0.65, "neighbours_there_Å": "O 1.98, O 1.98, O 1.98, O 2.01, O 2.02, O 2.04", "guest_moves_Å": 3.4, "film's_largest_move_Å": 1.0, "lesser_sites_passed": 5}, {"top_eV": 1.72, "top_is": "the highest point of a pull or a band, as no saddle converged", "neighbours_at_the_top_Å": "O 1.92, O 1.95, O 2.04, O 2.05, O 2.15, O 2.26, O 2.43", "next_site_eV": 1.06, "neighbours_there_Å": "O 1.91, O 1.96, O 1.97, O 1.97, O 2.05, O 2.23", "guest_moves_Å": 1.1, "film's_largest_move_Å": 0.8}, {"top_eV": 2.68, "neighbours_at_the_top_Å": "O 1.90, O 1.93, O 1.94, O 1.96, O 2.01, O 2.26", "next_site_eV": 1.24, "neighbours_there_Å": "O 1.88, O 1.91, O 1.94, O 1.99, O 2.03, O 2.06", "guest_moves_Å": 2.6, "film's_largest_move_Å": 2.2, "lesser_sites_passed": 2}], "film's_bonds_changed_at_the_end": {"broken": {"Ti–O": 6}, "made": {"Ti–O": 6}}, "lasting_change_in_the_film_eV": 2.05}}, "cell 2": {"search": "8 paths that a learned potential proposed, 189 pulls and 12 bands met 187 sites and 47 converged saddles, in 11,914 force calls, of which the last 5,169 gained little or nothing.", "barrier_eV": {"r²SCAN": 3.25, "r²SCAN+rVV10": 3.28, "PBEsol": 3.0, "HSE06": 3.11, "DD-PBE0": 3.07}, "r²SCAN": {"lowest_site": {"film's_bonds_changed": {"broken": {"Ti–O": 1}}, "neighbours_Å": "O 1.93, O 1.97, O 1.99, O 2.01, O 2.08, O 2.22", "guest's_Bader_charge_e": 1.9, "cell's_moment_μB": 3.0, "guest's_Hirshfeld_moment_μB": 2.72, "highest_filled_level": {"over_the_film's_valence_edge_eV": 0.41, "share_on_the_guest": 0.65}, "film's_strain_energy_eV": 3.9, "atoms_within_3.6_Å_of_the_guest_xyz": "O -0.61 -0.64 -1.72; O 1.54 0.27 -1.20; O 0.95 -1.72 0.28; O 0.38 0.78 1.82; O -0.31 2.03 -0.34; O -1.68 -0.76 1.24; O 2.83 0.13 0.80; Ti 2.71 -1.19 -0.58; Ti 0.92 -0.50 -2.85; Ti -0.24 2.74 1.36; Ti -1.64 0.26 2.77; O -1.46 -2.84 -0.63; Ti 2.17 0.51 2.51; Ti -0.56 2.52 -2.20; O -1.95 2.00 1.92; Ti 0.24 -3.39 0.30; O -2.06 1.43 -2.40; Ti -1.57 -2.17 -2.35"}, "highest_top": {"distance_from_the_lowest_site_Å": 5.5, "film's_bonds_changed_since_then": {"broken": {"Ti–O": 1}, "made": {"Ti–O": 3}}, "neighbours_Å": "O 1.82, O 1.86, O 1.89, O 1.96, O 2.23", "guest's_Bader_charge_e": 1.79, "cell's_moment_μB": 3.0, "guest's_Hirshfeld_moment_μB": 2.56, "highest_filled_level": {"over_the_film's_valence_edge_eV": 1.25, "share_on_the_guest": 0.63}, "lowest_empty_level": {"over_the_film's_valence_edge_eV": 2.44, "share_on_the_guest": 0.42}, "film's_strain_energy_eV": 4.47, "atoms_within_3.6_Å_of_the_guest_xyz": "O 0.15 -0.40 -1.77; O -1.49 -0.02 1.11; O 1.20 -0.66 1.31; O -0.59 1.76 -0.63; O -0.64 -2.14 0.11; Ti 1.01 -2.27 -0.97; O 2.34 1.42 -0.25; O 0.80 1.78 2.02; Ti -2.20 1.71 0.48; Ti -0.37 1.28 -2.57; Ti 2.38 0.85 1.49; Ti -2.65 -1.51 0.28; O -3.00 0.15 -0.68; Ti 0.90 -2.39 2.19; O 2.64 -1.51 -1.58; Ti -1.78 -0.28 3.01"}, "hops": [{"top_eV": 2.54, "neighbours_at_the_top_Å": "O 1.80, O 1.86, O 1.89, O 2.54", "next_site_eV": 1.08, "neighbours_there_Å": "O 1.94, O 1.99, O 2.01, O 2.01, O 2.02, O 2.11", "guest_moves_Å": 2.6, "film's_largest_move_Å": 2.0, "lesser_sites_passed": 1}, {"top_eV": 3.25, "neighbours_at_the_top_Å": "O 1.82, O 1.86, O 1.89, O 1.96, O 2.23", "next_site_eV": 0.35, "neighbours_there_Å": "O 1.91, O 1.91, O 1.94, O 1.96, O 2.00, O 2.04", "guest_moves_Å": 3.8, "film's_largest_move_Å": 1.9, "lesser_sites_passed": 7}, {"top_eV": 2.67, "top_is": "the highest point of a pull or a band, as no saddle converged", "neighbours_at_the_top_Å": "O 1.90, O 1.93, O 1.95, O 2.14, O 2.15, O 2.24, O 2.55", "next_site_eV": 1.42, "neighbours_there_Å": "O 1.90, O 1.90, O 1.91, O 1.91, O 1.94", "guest_moves_Å": 1.5, "film's_largest_move_Å": 1.3, "lesser_sites_passed": 2}, {"top_eV": 2.65, "neighbours_at_the_top_Å": "O 1.85, O 1.88, O 1.90, O 1.95, O 2.57", "next_site_eV": 1.32, "neighbours_there_Å": "O 1.87, O 1.91, O 1.94, O 1.96, O 2.10", "guest_moves_Å": 2.0, "film's_largest_move_Å": 0.9}, {"top_eV": 2.28, "top_is": "the highest point of a pull or a band, as no saddle converged", "neighbours_at_the_top_Å": "O 1.86, O 1.93, O 1.98, O 2.07, O 2.25, O 2.45", "next_site_eV": 1.22, "neighbours_there_Å": "O 1.87, O 1.91, O 1.94, O 1.96, O 2.06", "guest_moves_Å": 0.0, "film's_largest_move_Å": 0.5}, {"top_eV": 3.09, "top_is": "the highest point of a pull or a band, as no saddle converged", "neighbours_at_the_top_Å": "O 1.88, O 1.89, O 2.02, O 2.24, O 2.62", "next_site_eV": 1.92, "neighbours_there_Å": "O 1.90, O 1.92, O 1.95, O 1.95, O 1.96", "guest_moves_Å": 4.0, "film's_largest_move_Å": 0.5, "lesser_sites_passed": 4}], "film's_bonds_changed_at_the_end": {"broken": {"Ti–O": 2}, "made": {"Ti–O": 3}}, "lasting_change_in_the_film_eV": 0.07}}, "cell 3": {"search": "13 paths that a learned potential proposed, 210 pulls and 9 bands met 148 sites and 44 converged saddles, in 8,905 force calls, of which the last 3,752 gained little or nothing.", "barrier_eV": {"r²SCAN": 2.57, "r²SCAN+rVV10": 2.53, "PBEsol": 2.34, "HSE06": 2.75, "DD-PBE0": 2.64}, "r²SCAN": {"lowest_site": {"film's_bonds_changed": {"broken": {"Ti–O": 3}, "made": {"Ti–O": 2}}, "neighbours_Å": "O 1.91, O 1.95, O 1.98, O 1.99, O 1.99, O 2.02", "guest's_Bader_charge_e": 1.88, "cell's_moment_μB": 3.0, "guest's_Hirshfeld_moment_μB": 2.62, "highest_filled_level": {"over_the_film's_valence_edge_eV": 0.69, "share_on_the_guest": 0.65}, "film's_strain_energy_eV": 3.91, "atoms_within_3.6_Å_of_the_guest_xyz": "O -1.30 -1.40 0.16; O 1.20 1.31 -0.79; O -1.65 1.05 -0.30; O -0.42 -0.48 -1.88; O 0.27 0.28 1.95; O 1.58 -1.16 0.46; Ti -2.20 -0.69 -1.41; Ti 2.90 0.42 -0.30; Ti 0.88 -1.52 2.39; Ti 0.65 0.66 -2.92; O 2.20 -0.45 -2.24; Ti -2.48 -1.37 1.56; O -0.74 -2.50 2.16; O 2.85 1.18 1.48; O -0.35 2.27 -2.55; Ti 0.72 3.16 -1.13; Ti 1.34 1.74 2.73; O 0.50 3.41 0.72; Ti -3.01 1.90 0.52"}, "highest_top": {"distance_from_the_lowest_site_Å": 10.2, "film's_bonds_changed_since_then": {"broken": {"Ti–O": 3}, "made": {"Ti–O": 5}}, "neighbours_Å": "O 1.88, O 1.94, O 2.01, O 2.01, O 2.20, O 2.27", "guest's_Bader_charge_e": 1.81, "cell's_moment_μB": 3.0, "guest's_Hirshfeld_moment_μB": 2.64, "highest_filled_level": {"over_the_film's_valence_edge_eV": 0.67, "share_on_the_guest": 0.61}, "lowest_empty_level": {"over_the_film's_valence_edge_eV": 2.43, "share_on_the_guest": 0.48}, "film's_strain_energy_eV": 4.65, "atoms_within_3.6_Å_of_the_guest_xyz": "O -1.39 0.81 0.97; O 0.55 -1.64 -0.89; O 0.83 -1.06 1.49; O 1.83 0.36 -0.74; O -1.65 -0.36 -1.41; O -0.15 1.60 -1.60; Ti -0.19 0.10 -2.67; Ti 2.28 -1.44 0.02; Ti -3.04 0.52 -0.20; O -2.82 -1.37 0.70; Ti 2.70 1.68 0.52; O 1.48 2.96 0.02; O 3.13 -0.20 1.21; Ti -0.34 -1.63 2.99; O 0.36 0.26 3.40; Ti -1.27 1.37 2.89"}, "hops": [{"top_eV": 1.6, "neighbours_at_the_top_Å": "O 1.90, O 1.92, O 1.95, O 1.96, O 2.13, O 2.34", "next_site_eV": 0.37, "neighbours_there_Å": "O 1.90, O 1.93, O 2.02, O 2.03, O 2.06, O 2.16", "guest_moves_Å": 2.2, "film's_largest_move_Å": 0.7, "lesser_sites_passed": 1}, {"top_eV": 2.47, "neighbours_at_the_top_Å": "O 1.85, O 1.90, O 1.97, O 1.99, O 2.21, O 2.50", "next_site_eV": 1.51, "neighbours_there_Å": "O 1.92, O 1.94, O 1.95, O 2.02, O 2.06, O 2.08", "guest_moves_Å": 3.5, "film's_largest_move_Å": 1.2, "lesser_sites_passed": 5}, {"top_eV": 2.51, "neighbours_at_the_top_Å": "O 1.86, O 1.87, O 1.89, O 1.95, O 2.64", "next_site_eV": 0.68, "neighbours_there_Å": "O 1.94, O 1.94, O 1.95, O 1.95, O 1.99, O 2.09", "guest_moves_Å": 2.3, "film's_largest_move_Å": 1.2, "lesser_sites_passed": 4}, {"top_eV": 2.39, "neighbours_at_the_top_Å": "O 1.92, O 1.93, O 1.93, O 1.94, O 2.01", "next_site_eV": 1.89, "neighbours_there_Å": "O 1.93, O 1.95, O 1.96, O 2.02, O 2.03, O 2.10", "guest_moves_Å": 0.7, "film's_largest_move_Å": 1.5}, {"top_eV": 2.35, "neighbours_at_the_top_Å": "O 1.89, O 1.91, O 1.94, O 2.09, O 2.10, O 2.53", "next_site_eV": 1.45, "neighbours_there_Å": "O 1.91, O 1.95, O 1.96, O 2.03, O 2.06, O 2.14", "guest_moves_Å": 1.9, "film's_largest_move_Å": 1.1, "lesser_sites_passed": 1}, {"top_eV": 2.57, "neighbours_at_the_top_Å": "O 1.88, O 1.94, O 2.01, O 2.01, O 2.20, O 2.27", "next_site_eV": 1.53, "neighbours_there_Å": "O 1.93, O 1.94, O 1.94, O 1.98, O 2.06, O 2.20", "guest_moves_Å": 2.9, "film's_largest_move_Å": 1.2, "lesser_sites_passed": 3}], "film's_bonds_changed_at_the_end": {"broken": {"Ti–O": 4}, "made": {"Ti–O": 8}}, "lasting_change_in_the_film_eV": -0.28}}}, "doubts": ["Some of these results are doubtful; see the notes after them."], "notes_on_the_results": {"doubts": ["In cell 1 the guest leaves the film damaged, so a lower way probably exists, which may be a collective one."]}, "run_times": ["further relaxations at one charge, in r²SCAN at the searches' cutoff, in our DFT code, 3 runs (109 atoms): 135 to 151 s each on one H100.", "a stretch of the search for hops, in r²SCAN at the searches' cutoff, in our DFT code, 6 runs (109 atoms): 766 to 1,493 s each on one H100.", "searches for saddles and their ends with a learned potential, and not DFT, 6 runs (109 atoms): 468 to 611 s each on one shared H100.", "saddles from proposed paths, in r²SCAN at the searches' cutoff, in our DFT code, 3 runs (109 atoms): 230 to 519 s each on one H100.", "single points in r²SCAN, with the search for lower states, in our DFT code, 12 runs (108 to 109 atoms): 94 to 957 s each on 8 vCPUs (AMD EPYC 9755).", "single points in r²SCAN, then r²SCAN+rVV10, then PBEsol, with the search for lower states, in our DFT code, 9 runs (109 atoms): 214 to 448 s each on 8 vCPUs (AMD EPYC 9755).", "single points in HSE06, then DD-PBE0, with the search for lower states, in our DFT code, 9 runs (109 atoms): 24 to 44 s each on one H100.", "relaxations of the film with the guest taken out, in r²SCAN at the searches' cutoff, in our DFT code, 3 runs (108 atoms): 284 to 443 s each on 4 vCPUs (AMD EPYC 9755)."]}